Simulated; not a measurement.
{"material": "amorphous SiO₂/largely crystalline HfO₂ with an oxide layer of 75% Th and 25% Ba", "family": "dipole layers between amorphous silica and largely crystalline hafnia", "design": {"dopant": "Th", "codopant": "Ba", "share": 25}, "added_cations_1e14_per_cm2": {"Ba": 1.81, "Th": 5.44}, "method": "Learned potentials made this structure. NEP89 quenched the two films, and PET-MAD relaxed them, and then, with every mass set to 25 u, melted the middle of the stack at 5000 K, held it at 3200 K for 4.5 ps, cooled it to 1400 K in 9 ps and then to 100 K, and relaxed it. r²SCAN at 500 eV (PAW, Γ point, dipole correction) then relaxed it for up to 12 steps, towards 0.12 eV/Å. Atoms tagged 0 stayed where the potentials put them, and those tagged 2 moved as one body. The undoped stacks' and crystalline oxides' values were calculated beforehand in the DFT code, with the same PAW files. A threshold shift is the vacuum step of a blank, which is the same stack with a layer of HfO₂, less this stack's.", "check_against_measurements": "This method missed its check: for six elements, differences between mean shifts were 0.32 V off, where 0.25 was allowed and predicting no change gives 0.44. That supports a large change's direction, and not its size. The other quantities are unchecked. No measured shift was compared for Ba. No measured shift was compared for Th.", "limits": "There is no silicon channel, gate metal or fixed charge, and the layer was put at the interface by hand. The potentials have no explicit long-range electrostatics. PET-MAD's energies favour large dipoles more than r²SCAN's do, so it probably exaggerates differences between layers. The slab's free faces can set its gap. The melt's height is fixed by an assumed volume for each oxide, which the added thickness mostly repeats.", "note": "This is one small glass. Its step scatters from glass to glass by 0.6 to 1.2 V, depending on the layer, so only the mean of many is a prediction. A state's shares are as the DFT code divides it among the atoms, and another division would give other shares.", "zero_of_the_shifts": "The blank only adds HfO₂ to HfO₂, which should shift nothing, yet its vacuum step lies 0.26 ± 0.05 V from that of the stack with no layer, for an unknown cause. So the zero of these shifts is unsure by about that much, and those from the blank were mostly more negative than the measured ones.", "threshold_shift_of_all_cells_V": {"mean": -0.793, "standard_error": 0.072, "cells": 128, "mean_from_the_stack_with_no_layer": -0.529}, "r2SCAN": {"vacuum_step_hafnia_less_silica_eV": 1.091, "slab_gap_eV": 3.298, "highest_filled_state_shares": {"Si": 0.0, "O": 0.95, "Hf": 0.04, "Th": 0.0, "Ba": 0.0}, "lowest_empty_state_shares": {"Si": 0.22, "O": 0.73, "Hf": 0.0, "Th": 0.0, "Ba": 0.05}, "threshold_shift_V": -3.233, "largest_force_left_eV_per_angstrom": 0.097, "dopants": {"Ba": {"effective_coordination_number": 4.65, "oxygen_bond_angstrom": 2.667, "share_of_its_oxygens_on_Si": 1.0, "share_of_its_oxygens_on_Hf": 0.0}, "Th": {"effective_coordination_number": 5.72, "oxygen_bond_angstrom": 2.339, "share_of_its_oxygens_on_Si": 0.39, "share_of_its_oxygens_on_Hf": 0.64}}, "Si_O_Si_bridges": 41, "oxygens_on_one_Si": 14, "O_O_bonds": 0}, "structure_from_the_learned_potentials": {"cell_angstrom": [10.5, 10.5, 30.0], "elements": "Si Si O O O Si O Si Si O O Si O O Si O O O O O O Si O O Si Si Si Si O O O Si O O O O Si O Si O O O O O Si O O O Si O O Si O Si O O Si O O O Si O Si O O O O O Si O Si O Hf O Hf O O O O O O O O O Hf Hf Hf Hf O O O O O O O Hf Hf Hf O O O O O Hf Hf O O O O Hf O Hf O O O Hf O Hf Hf O Hf O O Hf O O O O Hf Hf Hf O Hf O O O O O Hf O Hf O O O O O O O Th O O Th Th O Th Th Ba O O O O O Th O O Ba", "tags": "1101001110111000010010110100001001100010000000110111110001011111001110111111111111212121212221121122212222212222121221221212122121211121211112221111111111111111111111", "positions_angstrom": [[9.241, 6.398, 12.085], [5.764, 7.56, 9.586], [6.332, 1.3, 5.297], [2.515, 5.122, 13.06], [5.314, 8.679, 8.505], [4.929, 1.329, 6.151], [0.959, 8.923, 15.455], [8.093, 3.853, 10.676], [0.738, 0.986, 12.999], [9.841, 3.925, 7.024], [8.912, 6.782, 13.588], [4.287, 8.961, 16.315], [9.336, 2.901, 11.1], [1.359, 10.039, 5.544], [8.41, 9.022, 7.491], [3.289, 8.158, 5.724], [5.456, 6.79, 6.521], [8.233, 5.269, 11.422], [3.045, 9.826, 7.737], [9.927, 9.384, 7.062], [4.552, 6.642, 10.134], [8.284, 3.799, 7.486], [1.453, 3.543, 11.337], [7.56, 3.359, 15.701], [10.483, 0.13, 6.189], [8.233, 0.12, 13.031], [7.74, 1.018, 6.072], [6.879, 6.454, 7.215], [4.402, 2.863, 6.231], [0.426, 1.409, 7.059], [0.768, 1.167, 11.314], [3.821, 6.833, 6.503], [3.861, 0.31, 5.461], [4.902, 1.82, 12.491], [5.608, 2.309, 17.394], [8.003, 7.577, 6.886], [0.567, 2.962, 7.451], [3.082, 6.84, 7.982], [0.345, 2.602, 10.654], [7.867, 2.301, 7.058], [8.279, 9.181, 9.084], [9.19, 0.723, 5.318], [6.716, 6.516, 8.834], [3.444, 5.372, 5.877], [4.472, 10.071, 8.51], [1.948, 3.514, 6.876], [3.036, 5.912, 16.076], [4.245, 0.018, 10.026], [2.856, 9.693, 6.107], [9.386, 7.073, 16.922], [6.728, 3.046, 11.07], [3.454, 5.875, 9.208], [6.517, 8.268, 10.834], [6.418, 4.238, 15.005], [8.104, 3.951, 9.078], [0.556, 2.949, 9.069], [3.469, 4.04, 6.826], [1.08, 2.337, 13.768], [7.447, 10.14, 6.853], [9.103, 7.729, 11.129], [6.322, 2.54, 12.599], [1.876, 10.362, 13.384], [1.659, 5.115, 11.735], [0.252, 5.875, 11.836], [3.98, 4.497, 8.332], [5.157, 0.792, 7.685], [2.329, 5.549, 10.273], [8.116, 10.225, 11.445], [2.134, 9.902, 14.978], [7.414, 4.981, 6.79], [8.075, 8.841, 10.639], [7.428, 1.526, 13.225], [7.732, 6.586, 20.562], [9.404, 2.518, 21.117], [7.731, 1.425, 20.545], [6.594, 5.086, 17.812], [9.278, 5.438, 19.937], [6.573, 5.845, 15.238], [5.948, 7.868, 21.1], [9.781, 0.363, 13.392], [7.322, 0.144, 18.788], [9.355, 0.123, 20.433], [2.416, 9.544, 24.694], [0.469, 4.75, 15.966], [2.414, 2.859, 23.169], [3.861, 1.408, 17.361], [5.914, 8.108, 23.174], [2.347, 3.871, 19.23], [4.164, 6.705, 22.688], [4.126, 0.028, 18.928], [9.416, 9.54, 24.699], [7.664, 9.227, 22.881], [2.414, 1.483, 24.641], [2.639, 3.068, 17.182], [8.412, 9.607, 16.556], [4.166, 0.194, 24.266], [4.956, 5.783, 16.809], [0.599, 1.318, 20.516], [2.415, 6.734, 24.644], [0.664, 9.227, 22.878], [0.667, 6.706, 22.687], [5.405, 7.783, 16.437], [0.664, 3.977, 22.876], [5.914, 2.86, 23.169], [7.666, 0.193, 24.267], [2.412, 4.292, 24.695], [7.663, 6.707, 22.688], [7.694, 2.858, 19.035], [4.163, 1.456, 22.685], [7.665, 5.443, 24.267], [0.667, 1.455, 22.683], [9.415, 2.859, 23.168], [4.288, 7.939, 19.236], [5.916, 4.288, 24.698], [7.486, 7.941, 19.064], [4.164, 5.443, 24.269], [7.666, 1.455, 22.684], [4.202, 6.436, 20.55], [0.665, 5.443, 24.266], [9.415, 6.73, 24.641], [2.462, 9.179, 19.371], [4.165, 3.978, 22.88], [4.033, 2.594, 19.202], [9.415, 8.109, 23.172], [2.375, 7.852, 20.986], [4.168, 9.23, 22.877], [9.415, 1.479, 24.637], [5.911, 2.629, 20.988], [2.416, 8.11, 23.171], [5.907, 9.205, 19.512], [0.666, 0.194, 24.265], [0.927, 10.473, 18.855], [4.123, 1.234, 20.695], [0.612, 2.81, 19.118], [5.914, 9.537, 24.703], [2.368, 2.634, 21.022], [9.415, 4.29, 24.696], [2.431, 0.089, 20.866], [5.855, 3.757, 19.123], [1.005, 5.342, 18.568], [0.626, 6.468, 20.423], [5.916, 1.478, 24.636], [7.665, 3.978, 22.879], [5.912, 6.729, 24.644], [4.113, 5.17, 18.682], [5.885, 0.092, 20.908], [6.344, 3.909, 13.42], [9.395, 1.943, 17.143], [7.444, 1.22, 16.622], [5.118, 10.358, 16.484], [4.862, 4.103, 15.562], [9.402, 9.271, 18.612], [1.152, 6.944, 16.677], [2.593, 0.719, 15.822], [2.262, 3.821, 15.065], [7.914, 7.717, 15.406], [3.845, 2.458, 10.328], [3.576, 9.016, 14.804], [2.976, 8.737, 17.263], [9.473, 7.773, 20.985], [0.86, 7.858, 18.907], [2.426, 5.342, 20.691], [9.52, 3.995, 17.866], [6.013, 5.356, 20.507], [7.428, 9.522, 13.884], [4.759, 9.781, 12.558]]}, "structure_after_r2SCAN": {"cell_angstrom": [10.5, 10.5, 30.0], "elements": "Si Si O O O Si O Si Si O O Si O O Si O O O O O O Si O O Si Si Si Si O O O Si O O O O Si O Si O O O O O Si O O O Si O O Si O Si O O Si O O O Si O Si O O O O O Si O Si O Hf O Hf O O O O O O O O O Hf Hf Hf Hf O O O O O O O Hf Hf Hf O O O O O Hf Hf O O O O Hf O Hf O O O Hf O Hf Hf O Hf O O Hf O O O O Hf Hf Hf O Hf O O O O O Hf O Hf O O O O O O O Th O O Th Th O Th Th Ba O O O O O Th O O Ba", "tags": "1101001110111000010010110100001001100010000000110111110001011111001110111111111111212121212221121122212222212222121221221212122121211121211112221111111111111111111111", "positions_angstrom": [[9.246, 6.414, 12.068], [5.772, 7.563, 9.594], [6.332, 1.3, 5.297], [2.546, 5.168, 13.021], [5.314, 8.679, 8.505], [4.929, 1.329, 6.151], [0.967, 8.939, 15.397], [8.118, 3.881, 10.685], [0.767, 0.98, 12.963], [9.841, 3.925, 7.024], [8.941, 6.78, 13.573], [4.3, 8.976, 16.284], [9.393, 2.987, 11.123], [1.359, 10.039, 5.544], [8.41, 9.022, 7.491], [3.289, 8.158, 5.724], [5.456, 6.79, 6.521], [8.209, 5.328, 11.375], [3.045, 9.826, 7.737], [9.927, 9.384, 7.062], [4.564, 6.634, 10.125], [8.284, 3.799, 7.486], [1.532, 3.553, 11.296], [7.592, 3.381, 15.666], [10.483, 0.13, 6.189], [8.265, 0.126, 13.002], [7.74, 1.018, 6.072], [6.879, 6.454, 7.215], [4.402, 2.863, 6.231], [0.426, 1.409, 7.059], [0.781, 1.171, 11.277], [3.821, 6.833, 6.503], [3.861, 0.31, 5.461], [4.988, 1.784, 12.507], [5.593, 2.325, 17.323], [8.003, 7.577, 6.886], [0.567, 2.962, 7.451], [3.082, 6.84, 7.982], [0.382, 2.624, 10.664], [7.867, 2.301, 7.058], [8.279, 9.181, 9.084], [9.19, 0.723, 5.318], [6.716, 6.516, 8.834], [3.444, 5.372, 5.877], [4.472, 10.071, 8.51], [1.948, 3.514, 6.876], [3.057, 5.904, 16.043], [4.254, 0.018, 10.02], [2.856, 9.693, 6.107], [9.431, 7.103, 16.882], [6.776, 3.039, 11.074], [3.452, 5.878, 9.211], [6.535, 8.268, 10.831], [6.449, 4.268, 14.987], [8.104, 3.951, 9.078], [0.556, 2.949, 9.069], [3.469, 4.04, 6.826], [1.088, 2.344, 13.702], [7.447, 10.14, 6.853], [9.129, 7.766, 11.135], [6.391, 2.541, 12.614], [1.918, 10.362, 13.329], [1.666, 5.129, 11.72], [0.233, 5.839, 11.79], [3.98, 4.497, 8.332], [5.157, 0.792, 7.685], [2.294, 5.609, 10.244], [8.118, 10.275, 11.402], [2.147, 9.913, 14.935], [7.414, 4.981, 6.79], [8.086, 8.863, 10.648], [7.522, 1.558, 13.236], [7.741, 6.573, 20.527], [9.41, 2.515, 21.064], [7.742, 1.42, 20.512], [6.593, 5.102, 17.781], [9.278, 5.432, 19.884], [6.595, 5.875, 15.198], [5.959, 7.843, 21.058], [9.821, 0.318, 13.343], [7.334, 0.136, 18.775], [9.366, 0.118, 20.419], [2.43, 9.513, 24.656], [0.526, 4.771, 15.932], [2.428, 2.829, 23.13], [3.872, 1.4, 17.335], [5.927, 8.078, 23.136], [2.371, 3.863, 19.21], [4.178, 6.674, 22.65], [4.154, 0.012, 18.9], [9.43, 9.509, 24.66], [7.678, 9.196, 22.843], [2.427, 1.453, 24.603], [2.661, 3.067, 17.15], [8.395, 9.614, 16.545], [4.18, 0.164, 24.228], [4.971, 5.798, 16.793], [0.615, 1.31, 20.486], [2.428, 6.703, 24.605], [0.678, 9.196, 22.84], [0.681, 6.676, 22.649], [5.416, 7.8, 16.41], [0.678, 3.946, 22.837], [5.928, 2.83, 23.13], [7.679, 0.162, 24.229], [2.426, 4.261, 24.657], [7.677, 6.676, 22.65], [7.683, 2.837, 18.966], [4.177, 1.425, 22.646], [7.679, 5.413, 24.229], [0.681, 1.424, 22.644], [9.429, 2.829, 23.13], [4.297, 7.921, 19.2], [5.93, 4.258, 24.659], [7.498, 7.938, 19.03], [4.178, 5.413, 24.231], [7.68, 1.425, 22.646], [4.215, 6.421, 20.52], [0.679, 5.412, 24.228], [9.429, 6.7, 24.603], [2.474, 9.176, 19.353], [4.179, 3.947, 22.842], [4.043, 2.576, 19.166], [9.429, 8.079, 23.134], [2.381, 7.831, 20.943], [4.182, 9.199, 22.839], [9.428, 1.449, 24.599], [5.926, 2.618, 20.938], [2.43, 8.079, 23.133], [5.915, 9.192, 19.494], [0.679, 0.164, 24.226], [0.94, 10.476, 18.845], [4.141, 1.217, 20.665], [0.647, 2.806, 19.091], [5.928, 9.507, 24.664], [2.388, 2.616, 20.986], [9.429, 4.259, 24.657], [2.459, 0.065, 20.846], [5.862, 3.747, 19.085], [1.021, 5.344, 18.536], [0.644, 6.464, 20.388], [5.93, 1.447, 24.597], [7.679, 3.947, 22.84], [5.926, 6.698, 24.605], [4.119, 5.156, 18.648], [5.897, 0.07, 20.893], [6.375, 3.931, 13.394], [9.417, 1.924, 17.155], [7.462, 1.25, 16.642], [5.123, 10.373, 16.436], [4.892, 4.125, 15.524], [9.414, 9.274, 18.62], [1.177, 6.945, 16.652], [2.607, 0.744, 15.751], [2.292, 3.825, 15.065], [7.946, 7.75, 15.404], [3.904, 2.454, 10.402], [3.586, 9.012, 14.773], [2.989, 8.765, 17.226], [9.488, 7.752, 20.942], [0.871, 7.862, 18.863], [2.439, 5.328, 20.668], [9.564, 3.979, 17.873], [6.029, 5.342, 20.46], [7.431, 9.516, 13.809], [4.778, 9.726, 12.581]]}, "run_times": ["melt and quench of 2 cells with the learned potential PET-MAD, 64 runs (166 atoms): 2,287 to 4,981 s each on 4 vCPUs (AMD EPYC, Intel Xeon).", "r²SCAN relaxation, 128 runs (166 atoms): 161 to 1,592 s each on 16 vCPUs (AMD EPYC, Intel Xeon).", "HSE06 single point, 4 runs (166 atoms): 442 to 631 s each on 16 vCPUs (AMD EPYC)."]}